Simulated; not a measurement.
{"formula": "Ba2FeSe3", "space_group": "Pnma", "property": "magnetic ordering temperature, exchange couplings and magnons", "method": {"name": "r²SCAN linear response, with a classical Monte Carlo", "program": "The DFT code and UppASD 6.0.2"}, "notes": ["These values belong to the calculated collinear order, which may well not be the real one, and another order would have others.", "The spins are turned slightly, with all the electrons free to relax, and the energy is mapped on E = −Σ J e·e over pairs of unit vectors, so a positive J favours parallel spins.", "The model leaves out anisotropy, which can hold a collinear order against a small gain.", "The Curie–Weiss temperature is much rougher than an ordering temperature, and can have the wrong sign where couplings compete.", "A coupling's neighbours are the number of such pairs that an atom of its first site has, on average.", "With the same couplings, quantum spins S would have mean-field and Curie–Weiss temperatures (S + 1)/S times as large as these classical ones.", "An element's sites are numbered as they come in the structure.", "The remaining notes are on the crystal's structure and ground state.", "r²SCAN's large moments can open a gap in a chalcogenide or pnictide of Fe, Co or Ni that is really a metal, as FeSe is, though a real gap may also be over twice as wide.", "r²SCAN+rVV10 can choose the wrong magnetic order, or give one to a crystal that really has none."], "structure": {"cell": {"a": 12.573, "b": 4.394, "c": 12.773}, "sites": [["Ba", "4c", 0.0108, 0.25, 0.1754], ["Ba", "4c", 0.1758, 0.25, 0.5198], ["Fe", "4c", 0.2561, 0.25, 0.802], ["Se", "4c", 0.1327, 0.25, 0.9478], ["Se", "4c", 0.2733, 0.25, 0.2127], ["Se", "4c", 0.4419, 0.25, 0.8613]], "relaxed_in": "r²SCAN+rVV10", "starting_structure": "a calculated one from the Open Quantum Materials Database"}, "values": {"neel_temperature_K": 29, "mean_field_temperature_K": 113, "curie_weiss_temperature_K": -143, "model_keeps_the_order": false, "magnon_bandwidth_meV": null, "mean_spins_with_what_they_induce_μB": {"Fe": 3.94}, "chief_couplings": [{"pair": "Fe–Fe", "distance_Å": 4.39, "neighbours": 2, "spins": "opposed", "J_meV": -13.9}, {"pair": "Fe–Fe", "distance_Å": 6.76, "neighbours": 4, "spins": "half opposed", "J_meV": -0.8}, {"pair": "Fe–Fe", "distance_Å": 7.78, "neighbours": 4, "spins": "opposed", "J_meV": -0.6}, {"pair": "Fe–Fe", "distance_Å": 8.48, "neighbours": 2, "spins": "half opposed", "J_meV": -1.2}]}, "ground_state": {"method": "r²SCAN+rVV10", "program": "dft", "energy_above_hull_meV_per_atom": 15, "magnetic_order": "antiferromagnetic"}, "notes_on_the_results": {"notes": ["In this calculation it is an insulator. The moments on Se1 (0.12 μB) and Se3 (0.11 μB) count as induced, and not as spins. Induced moments are by Hirshfeld's partitioning.", "All of one atom's couplings add up to: Fe +29.4 meV. In such a sum each counts as positive where it favours this order. The model fades them out between 7 and 14 Å, and each sum is of the faded ones, though the chief couplings are given whole. In the model, parallel spins lie 33 meV per spin above this order, with the structure held.", "Cooling periodic samples in UppASD finds nothing that counts as another order, but minimising the model's energy in our own scripts finds a coplanar state, such as a spiral, 0.07 meV per spin below this order. That gain is 0.5% of that state's energy. In that state the Fe–Fe pairs at 6.76 Å that are parallel in this order have a mean cosine of −0.05, and the Fe–Fe pairs at 6.76 Å that are opposed in this order have a mean cosine of −0.05.", "In a classical Monte Carlo (UppASD) a sample that wasn't shaped for the lower state orders at 29 K, against 113 K in mean field. That state isn't the collinear order that was calculated, but is nearly level with it and has no net moment either, so those temperatures are taken for the crystal's. In one direction its order has next to no stiffness, since its layers or chains are hardly coupled or since couplings cancel, and a lone layer or chain of such spins never quite orders. So the Monte Carlo's figure is only an estimate: the temperature at which the order spreads across the finite sample that was simulated, or across one of its layers. Whether and where the real crystal orders would depend on its anisotropy and on quantum fluctuations, which are left out.", "The response is on a k-mesh of 24 points, with a smearing of 0.05 eV.", "For Cr, Mn, Fe and Ni, r²SCAN's couplings are usually too strong (judging by Alaei et al., arXiv:2504.15764). Classical spins order too low, which partly hides that in the temperature.", "The remaining notes are on the crystal's structure and ground state.", "An estimate puts this formula's other structure higher. It rests on a stored DFT result in the DFT code's r²SCAN, shifted by a fit to the scale of the DFT code's r²SCAN+rVV10. Only the shift depends on a structure that a learned potential relaxed."]}, "run_times": {"this_property": ["r²SCAN single point (48 atoms, 12 k-points, spin-polarised, light settings): 36 s on 16 vCPUs (Intel Xeon).", "r²SCAN single point with exchange couplings (48 atoms, 24 k-points, spin-polarised): 18 min on 60 vCPUs (Intel Xeon).", "UppASD, classical Heisenberg Monte Carlo temperature scan with the model's ground state and spin waves (8 spins and 264 couplings per cell, supercells of some thousands of spins): 7.1 min on 2 vCPUs (AMD EPYC).", "UppASD, classical Heisenberg Monte Carlo temperature scan with the model's ground state and spin waves, repeated with runs 16 times as long (8 spins and 264 couplings per cell, supercells of some thousands of spins): 32 min on 4 vCPUs (AMD EPYC).", "Together these used 21 vCPU-hours."]}}